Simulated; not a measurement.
{"series": "Ni(C2H5)Cl* → Ni(C2H4)Cl* + H*, on the clean faces of conductors", "what_changes": "the face", "about": "These values are gathered from the members' own records, and the series may have further members that aren't given here. A pair of members is compared in the methods that have both. The methods disagree on it if two put it in opposite orders, each by more than any stated margin, and it's otherwise too close to tell if one is within that margin. Signs are counted likewise. A percentage is null where the mean size is within the margin. Agreement between methods doesn't show that they're right.", "quantities": [{"quantity": "the reaction's energy, in eV", "methods_and_checks": ["Plane-wave PAW DFT. rev-vdW-DF2 made the structures and vibrations, from starts that learned potentials proposed, and r²SCAN+rVV10, optB88-vdW and RPBE are single points on those structures. optB88-vdW is close kin to rev-vdW-DF2, so their agreement shows little, and RPBE has no dispersion, so it binds large fragments too weakly. A star marks what is adsorbed. Each fragment is alone in its cell on a clean face, where a film that grows is crowded and rough. Energies are electronic, with no zero-point energy unless they say so. Against 9 binding energies of H, O and small molecules on Ru, Rh and Ir, derived from measurements, the mean absolute error was 0.33 eV (29% of the mean size) in rev-vdW-DF2, 0.49 (43%) in r²SCAN+rVV10, 0.33 (29%) in optB88-vdW and 0.29 (25%) in RPBE. In rev-vdW-DF2, all of them were too strong. RPBE's error is mostly that of NH₃ and two alkanes, which it binds too weakly or not at all. In rev-vdW-DF2, 7 differences between them of over 0.2 eV (0.61 on average) were 25% off, and 100% had the right sign. So rev-vdW-DF2 missed our pass mark (0.2 eV and 25%, with differences under 50% off and 85% right in sign). Trends between faces are barely tested. No measured case had a halogen, a precursor or a large ligand, or was on Mo or a compound. In all 26 whole reactions that were checked against tabulated enthalpies (of metal halides, carbonyls and RuO₄), all four methods put the way from the gaseous precursor to the film too far uphill, by a mean 1.6 to 1.9 eV a molecule (47% to 57% of the mean size). Their spread doesn't show this error, and how it's shared among the steps is unknown."], "members": [{"member": "Ni(111)", "rev-vdW-DF2": -0.39, "r²SCAN+rVV10": -0.38, "optB88-vdW": -0.33, "RPBE": -0.3}, {"member": "NiAl(100)", "rev-vdW-DF2": -0.3, "r²SCAN+rVV10": -0.3, "optB88-vdW": -0.37, "RPBE": -0.19}, {"member": "NiAl(110)", "rev-vdW-DF2": -0.17, "r²SCAN+rVV10": -0.22, "optB88-vdW": -0.12, "RPBE": -0.13}, {"member": "Ni₂Al₃(10-11)", "rev-vdW-DF2": -0.12, "r²SCAN+rVV10": -0.09, "optB88-vdW": -0.17, "RPBE": -0.06}], "agreement": {"margin": 0.05, "all methods but RPBE": {"on_each_member's_sign": {"agree": 4, "disagree": 0}, "on_each_pair's_order": {"agree": 4, "disagree": 0, "too_close_to_tell": 2}}, "all methods": {"on_each_member's_sign": {"agree": 4, "disagree": 0}, "on_each_pair's_order": {"agree": 4, "disagree": 0, "too_close_to_tell": 2}}, "r²SCAN+rVV10 against rev-vdW-DF2": {"on_each_member's_sign": {"agree": 4, "disagree": 0}, "on_each_pair's_order": {"agree": 5, "disagree": 0, "too_close_to_tell": 1}, "mean_difference": -0.0025, "mean_absolute_difference_as_percent_of_the_mean_size": 9.2, "mean_absolute_difference_in_changes_between_members_as_percent_of_their_mean_size": 26.6}, "optB88-vdW against rev-vdW-DF2": {"on_each_member's_sign": {"agree": 4, "disagree": 0}, "on_each_pair's_order": {"agree": 4, "disagree": 0, "too_close_to_tell": 2}, "mean_difference": -0.0025, "mean_absolute_difference_as_percent_of_the_mean_size": 23.5, "mean_absolute_difference_in_changes_between_members_as_percent_of_their_mean_size": 52.1}, "RPBE against rev-vdW-DF2": {"on_each_member's_sign": {"agree": 4, "disagree": 0}, "on_each_pair's_order": {"agree": 5, "disagree": 0, "too_close_to_tell": 1}, "mean_difference": 0.075, "mean_absolute_difference_as_percent_of_the_mean_size": 30.6, "mean_absolute_difference_in_changes_between_members_as_percent_of_their_mean_size": 25.5}}}, {"quantity": "the barrier, as the rise from the reactants to the highest of them, the top and the products, in eV", "methods_and_checks": ["Plane-wave PAW DFT. rev-vdW-DF2 made the structures and vibrations, from starts that learned potentials proposed, and r²SCAN+rVV10, optB88-vdW and RPBE are single points on those structures. optB88-vdW is close kin to rev-vdW-DF2, so their agreement shows little, and RPBE has no dispersion, so it binds large fragments too weakly. A star marks what is adsorbed. Each fragment is alone in its cell on a clean face, where a film that grows is crowded and rough. Energies are electronic, with no zero-point energy unless they say so. Against 15 barriers of small molecules on Ru, Rh, Ir and NiAl, derived from measurements (three are those of functionals that match molecular beams, one of them RPBE), the mean absolute error was 0.41 eV (46% of the mean size) in rev-vdW-DF2, 0.50 (55%) in r²SCAN+rVV10, 0.35 (39%) in optB88-vdW and 0.16 (18%) in RPBE. On average rev-vdW-DF2 put the 7 from the gas 0.56 eV (77%) too low, the 5 splittings on the surface 0.29 eV (31%) too low and the 3 recombinations 0.28 eV (22%) too high. In rev-vdW-DF2, 29 differences between them of over 0.2 eV (0.87 on average) were 58% off, and 86% had the right sign. So rev-vdW-DF2 missed our pass mark (0.2 eV and 25%, with differences under 50% off and 85% right in sign). RPBE met it. Trends between faces are barely tested. No measured case had a halogen, a precursor or a large ligand, or was on Mo or a silicide. In all 26 whole reactions that were checked against tabulated enthalpies (of metal halides, carbonyls and RuO₄), all four methods put the way from the gaseous precursor to the film too far uphill, by a mean 1.6 to 1.9 eV a molecule (47% to 57% of the mean size). Their spread doesn't show this error, and how it's shared among the steps is unknown."], "members": [{"member": "Ni(111)", "rev-vdW-DF2": 0.56, "r²SCAN+rVV10": 0.69, "optB88-vdW": 0.66, "RPBE": 0.78}, {"member": "NiAl(100)", "rev-vdW-DF2": 0.33, "r²SCAN+rVV10": 0.23, "optB88-vdW": 0.42, "RPBE": 0.41}, {"member": "NiAl(110)", "rev-vdW-DF2": 0.49, "r²SCAN+rVV10": 0.5, "optB88-vdW": 0.53, "RPBE": 0.52}, {"member": "Ni₂Al₃(10-11)", "rev-vdW-DF2": 0.32, "r²SCAN+rVV10": 0.27, "optB88-vdW": 0.38, "RPBE": 0.4}], "agreement": {"margin": 0.05, "all methods but RPBE": {"on_each_member's_sign": {"agree": 4, "disagree": 0}, "on_each_pair's_order": {"agree": 5, "disagree": 0, "too_close_to_tell": 1}}, "all methods": {"on_each_member's_sign": {"agree": 4, "disagree": 0}, "on_each_pair's_order": {"agree": 5, "disagree": 0, "too_close_to_tell": 1}}, "r²SCAN+rVV10 against rev-vdW-DF2": {"on_each_member's_sign": {"agree": 4, "disagree": 0}, "on_each_pair's_order": {"agree": 5, "disagree": 0, "too_close_to_tell": 1}, "mean_difference": -0.0025, "mean_absolute_difference_as_percent_of_the_mean_size": 17.1, "mean_absolute_difference_in_changes_between_members_as_percent_of_their_mean_size": 85.2}, "optB88-vdW against rev-vdW-DF2": {"on_each_member's_sign": {"agree": 4, "disagree": 0}, "on_each_pair's_order": {"agree": 5, "disagree": 0, "too_close_to_tell": 1}, "mean_difference": 0.0725, "mean_absolute_difference_as_percent_of_the_mean_size": 17.1, "mean_absolute_difference_in_changes_between_members_as_percent_of_their_mean_size": 23.9}, "RPBE against rev-vdW-DF2": {"on_each_member's_sign": {"agree": 4, "disagree": 0}, "on_each_pair's_order": {"agree": 5, "disagree": 0, "too_close_to_tell": 1}, "mean_difference": 0.102, "mean_absolute_difference_as_percent_of_the_mean_size": 24.1, "mean_absolute_difference_in_changes_between_members_as_percent_of_their_mean_size": 64.8}}}]}